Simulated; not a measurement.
{"formula": "K6FeCl8", "space_group": "Immm", "property": "electric field gradients and quadrupole couplings", "method": {"name": "r²SCAN+U+rVV10 (U = 2.5 eV on Fe)", "program": "dft", "known_error": "In our tests on 74 crystals, none a known magnet or with a U, 83 quadrupole couplings lay typically 10% from the measured ones, but small ones can be far off, and in four salts with nearly degenerate d orbitals Fe's Mössbauer splittings were mostly 1.6 to 3 times too large."}, "notes": ["The gradients are for atoms at rest. Vzz is the tensor's principal value of largest size. A coupling is the size of eQVzz/h, for the isotope's tabulated quadrupole moment Q (Stone, IAEA, INDC(NDS)-0833, 2021). A site's number counts its element's sites in the structure's order.", "The gradients are those of the magnetic state, whose order, uneven filling of the orbitals or slight distortion can give a site a gradient or an asymmetry that the structure's symmetry forbids. Where it makes a site's atoms differ, the largest is given. An NQR line leaves out the hyperfine field of that order, which would split it.", "The remaining notes are on the crystal's structure and ground state.", "In our tests on five chlorides and bromides, the gap in r²SCAN with a U was up to 1.5 eV too narrow.", "r²SCAN+U+rVV10 can choose the wrong magnetic order, or give one to a crystal that really has none.", "With a U, an order of the d orbitals can distort a crystal far more than it really does."], "caution": "Some of these results are doubtful; see the notes after them.", "structure": {"cell": {"a": 8.656, "b": 8.694, "c": 12.279}, "sites": [["K", "2a", 0, 0, 0], ["K", "2c", 0.5, 0.5, 0], ["K", "8k", 0.25, 0.25, 0.25], ["Fe", "2b", 0, 0.5, 0.5], ["Cl", "4i", 0, 0, 0.25], ["Cl", "4j", 0.5, 0, 0.2093], ["Cl", "8n", 0.2942, 0.2068, 0]], "relaxed_in": "r²SCAN+U+rVV10 (U = 2.5 eV on Fe)", "starting_structure": "a calculated one, made by putting other elements into a structure from the Materials Project or the Crystallography Open Database and relaxing it with the learned potential PET-OMat"}, "values": {"sites": {"K1": {"Vzz_1e21_V_per_m2": 1.61, "asymmetry": 0.51, "isotope": "39K", "quadrupole_coupling_size_MHz": 2.35, "highest_NQR_line_MHz": 1.23}, "K2": {"Vzz_1e21_V_per_m2": 1.61, "asymmetry": 0.58, "isotope": "39K", "quadrupole_coupling_size_MHz": 2.34, "highest_NQR_line_MHz": 1.24}, "K3": {"Vzz_1e21_V_per_m2": 1.56, "asymmetry": 0.62, "isotope": "39K", "quadrupole_coupling_size_MHz": 2.28, "highest_NQR_line_MHz": 1.21}, "Fe": {"Vzz_1e21_V_per_m2": 20.7, "asymmetry": 0.06}, "Cl1": {"Vzz_1e21_V_per_m2": -0.097, "asymmetry": 0.91, "Vzz_axis": "along a", "isotope": "35Cl", "quadrupole_coupling_size_MHz": 0.191, "highest_NQR_line_MHz": 0.108}, "Cl2": {"Vzz_1e21_V_per_m2": 5.21, "asymmetry": 0.16, "Vzz_axis": "along c (towards a neighbouring Fe)", "isotope": "35Cl", "quadrupole_coupling_size_MHz": 10.3, "highest_NQR_line_MHz": 5.17}, "Cl3": {"Vzz_1e21_V_per_m2": 5.71, "asymmetry": 0.07, "Vzz_axis": "towards a neighbouring Fe", "isotope": "35Cl", "quadrupole_coupling_size_MHz": 11.3, "highest_NQR_line_MHz": 5.64}}}, "ground_state": {"method": "r²SCAN+U+rVV10", "program": "dft", "energy_above_hull_meV_per_atom": 27, "magnetic_order": "ferromagnetic", "kind_of_order_is_decided_in_this_method": false}, "notes_on_the_results": {"notes": ["By Löwdin's projections, Cl1's p orbital along the axis of Vzz holds 1.94 electrons, and the two across it 1.94 each on average; Cl2's p orbital along the axis of Vzz holds 1.88 electrons, and the two across it 1.94 each on average; Cl3's p orbital along the axis of Vzz holds 1.87 electrons, and the two across it 1.94 each on average. These counts move charge from anions to cations, so they compare only between sites with like neighbours, and to about 0.03 electron. In our tests an imbalance of under 0.2 electron followed the gradient poorly.", "Where the asymmetry is near 1, Vzz's sign and axis say little.", "The remaining notes are on the crystal's structure and ground state.", "The crystal's structure is within 0.1 Å of space group Fm-3m.", "The crystal's relaxation began in space group Fm-3m with 15 atoms in the primitive cell, and didn't keep that symmetry.", "The magnetic order is undecided, since the lowest states are too close to rank with confidence. The spins lie 8.7 Å or more apart and hardly couple, so they would be paramagnetic at all but the lowest temperatures.", "The electrons with a U may settle in several states, and this is the lowest that a search found in this cell."]}, "run_times": {"this_property": ["r²SCAN+U+rVV10 single point with electric field gradients (15 atoms, 108 k-points, spin-polarised): 57 s on 16 vCPUs (Intel Xeon).", "r²SCAN+U+rVV10 single point (15 atoms, 108 k-points, spin-polarised): 23 s on 16 vCPUs (AMD EPYC).", "Together these used 21 vCPU-minutes."]}}